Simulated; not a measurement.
{"formula": "C4H7N7O4", "space_group": "P-1", "property": "refractive index and optical absorption", "method": {"name": "r²SCAN+rVV10 by independent particles, moved to HSE06's gap, without excitons, local fields, phonons or spin–orbit coupling", "program": "dft", "known_error": "In our tests on three crystals of molecules or rare-gas atoms the refractive index was 6 to 9% too high, partly because their relaxed cells are denser than the measured ones."}, "notes": ["Local fields, which are strong in a molecule or a molecular ion, would lower the index most along its bonds, and can halve the birefringence, though they hardly changed a carbonate's.", "The onsets rest on HSE06's gap, which is too narrow in such crystals, and leave out excitons, which lower a real edge and so take back much of that error, or reverse it. In our two tests, that gap lay 0.3 and 0.4 eV above the measured edge of absorption.", "Coordinates of k are in the reciprocal axes of the conventional cell."], "caution": "The crystal's structure or ground state is in some doubt; see the notes after the results.", "structure": {"cell": {"a": 6.196, "b": 6.568, "c": 10.516, "alpha": 73.35, "beta": 87.86, "gamma": 78.72}, "sites": [["C", "2i", 0.081, 0.3998, 0.1616], ["C", "2i", 0.2137, 0.7579, 0.4986], ["C", "2i", 0.323, 0.8591, 0.2559], ["C", "2i", 0.3891, 0.2343, 0.1246], ["H", "2i", 0.0588, 0.7667, 0.4503], ["H", "2i", 0.1958, 0.8832, 0.5495], ["H", "2i", 0.1784, 0.7957, 0.2433], ["H", "2i", 0.2622, 0.6017, 0.5721], ["H", "2i", 0.3185, 0.9671, 0.8819], ["H", "2i", 0.3428, 0.6985, 0.9794], ["H", "2i", 0.4582, 0.7962, 0.2004], ["O", "2i", 0.0755, 0.2417, 0.8992], ["O", "2i", 0.2782, 0.4743, 0.7996], ["O", "2i", 0.2866, 0.1486, 0.6557], ["O", "2i", 0.3783, 0.2482, 0.4476], ["N", "2i", 0.068, 0.1995, 0.2261], ["N", "2i", 0.1038, 0.4279, 0.8451], ["N", "2i", 0.2691, 0.4348, 0.0988], ["N", "2i", 0.2681, 0.0924, 0.2028], ["N", "2i", 0.378, 0.7878, 0.3959], ["N", "2i", 0.4154, 0.8221, 0.9251], ["N", "2i", 0.4189, 0.2016, 0.5673]], "relaxed_in": "r²SCAN+rVV10", "starting_structure": "a measured one from the Crystallography Open Database"}, "values": {"refractive_index_at_long_wavelengths": 1.78, "electronic_permittivity": 3.16, "refractive_index_at_589_nm": 1.86, "refractive_index_at_589_nm_by_polarisation": {"at 24° from c": 1.6, "at 44° from a": 1.92, "at 48° from b": 2.04}, "birefringence_at_long_wavelengths": 0.315, "birefringence_at_589_nm": 0.434, "abbe_number": 7.7, "onset_of_direct_absorption_at_1_per_μm_eV": 2.97, "onset_above_band_gap_eV": 0.15, "onset_of_direct_absorption_at_10_per_μm_eV": 2.99, "direct_absorption_at_589_nm_per_μm": 0, "efficiency_of_an_ideal_solar_cell_0.5_μm_thick_by_direct_absorption_percent": 3.2}, "ground_state": {"method": "r²SCAN+rVV10", "program": "dft", "energy_above_hull_meV_per_atom": 484, "magnetic_order": "none"}, "notes_on_the_results": {"notes": ["Every transition is moved up by 0.91 eV, which makes the least direct gap 2.97 eV, as in HSE06. The band gap in HSE06 is 2.82 eV, and without phonons nothing is absorbed between the two.", "The transition across r²SCAN+rVV10's least direct gap, at a point near k = (−0.16, 0.42, 0.55), is weak: its Kane energy 2|p|²/m is 0.01 eV, as a mean over polarisations. The first transition at that point whose mean Kane energy is 1 eV or more lies 2.69 eV higher. But absorption is strong just above that gap, so the transition across the least direct gap doesn't describe the edge.", "The polarisations' onsets lie close together: their spread, from where one reaches 1 per μm to where all do, is 0.05 eV.", "Up to 10 eV, the mean ε₂, smoothed by 0.1 eV, has peaks of 3.2 at 3.1 eV, 4.8 at 5.6 eV, 4.2 at 6.4 eV and 0.63 at 7.4 eV.", "Sunlight (AM1.5G) offers 3.0 mA/cm² above the band gap of 2.82 eV, of which a film 500 nm thick on a mirror, with no reflection at its front, absorbs 1.4 by direct transitions. With only the radiative loss of a perfect absorber with that gap, a film's efficiency would be 3.2%.", "The remaining notes are on the crystal's structure and ground state.", "Its volume ends 6% smaller than in the measured structure from which it began. The calculation leaves out thermal and zero-point expansion.", "In our tests on crystals of molecules, so narrow a gap in r²SCAN+rVV10 was typically 25 to 40% narrower than HSE06's, which may itself be too narrow."]}, "run_times": {"this_property": ["HSE06 single point with band energies (44 atoms, 32 k-points, bands at 7 k-points): 28 s on 32 vCPUs (AMD EPYC).", "r²SCAN+rVV10 single point with independent-particle optics (44 atoms, 48 k-points, 24-point k-mesh for the optics, 184 bands, k·p interpolation between the k-points): 22 s on 16 vCPUs (AMD EPYC).", "r²SCAN+rVV10 single point with independent-particle optics (44 atoms, 48 k-points, 1 k-point for the optics, 57 empty bands): 30 s on 16 vCPUs (AMD EPYC).", "Together these used 29 vCPU-minutes."]}}